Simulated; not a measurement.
{"formula": "Sr3Au4Al4", "space_group": "Immm", "property": "Mössbauer parameters", "of": {"nucleus": "197Au"}, "method": {"name": "r²SCAN", "program": "dft", "known_error": "Those of linear gold(I) were 11 to 38% too small, and those of square-planar gold(III) up to 1.9 mm/s off, most of all where the measured one is near zero."}, "notes": ["Spin–orbit coupling is left out, which can move the gradients at and beside Au. In our tests it moved some heavy elements' by next to nothing, and Bi's in Bi₂Se₃ by over half.", "The line was fitted to shifts from −1.47 to +2.45 mm/s, so one outside that range may be further off."], "caution": "The crystal's structure or ground state is in some doubt; see the notes after the results.", "values": {"sites": {"Au1": {"isomer_shift_mm_per_s": null, "quadrupole_splitting_mm_per_s": -5.29, "Vzz_1e21_V_per_m2": -49.0, "asymmetry": 0.32, "Vzz_axis": "along c"}, "Au2": {"isomer_shift_mm_per_s": null, "quadrupole_splitting_mm_per_s": 2.3, "Vzz_1e21_V_per_m2": 20.3, "asymmetry": 0.66, "Vzz_axis": "along c"}}}, "structure": {"cell": {"a": 4.389, "b": 7.473, "c": 14.926}, "sites": [["Sr", "2a", 0, 0, 0], ["Sr", "4j", 0.5, 0, 0.3793], ["Au", "4h", 0, 0.2108, 0.5], ["Au", "4i", 0, 0, 0.2189], ["Al", "8l", 0, 0.3093, 0.3211]], "relaxed_in": "r²SCAN", "starting_structure": "a guess, made by putting other elements into a known structure and scaling its cell"}, "ground_state": {"method": "r²SCAN", "program": "dft", "energy_above_hull_meV_per_atom": 14, "magnetic_order": "none"}, "notes_on_the_results": {"notes": ["The parameters are for atoms at rest. Velocities are for the γ ray of 77.3 keV. The splitting has the sign of eQVzz, for the ground level's tabulated quadrupole moment Q of +547 mb (Stone, IAEA, INDC(NDS)-0833, 2021). A site's number counts its element's sites in the structure's order.", "At Au1 the isomer shift comes out as +6.70 mm/s.", "At Au2 the isomer shift comes out as +4.67 mm/s.", "By Löwdin's projections in the DFT code, Au1's d orbitals hold 9.65 electrons, and dxy + dx²−y² − (dxz + dyz)/2 − dz² is +0.05, with z along the axis of Vzz; Au2's d orbitals hold 9.54 electrons, and dxy + dx²−y² − (dxz + dyz)/2 − dz² is −0.07, with z along the axis of Vzz. These counts move charge from anions to cations, so they compare only between sites with like neighbours, and to about 0.03 electron. A positive imbalance makes Vzz more positive, but uneven p orbitals, which aren't counted, often outweigh it.", "The isomer shift is against a source in Pt, from the density at the nucleus by a straight line that is fitted to the measured shifts of 12 sites. It misses those by nearly a fifth of their range, so the shift isn't given as a value.", "The remaining notes are on the crystal's structure and ground state.", "Another structure of this formula, one from Alexandria in space group I-43m, lies 11 meV per atom below the crystal."]}, "run_times": {"this_property": ["r²SCAN single point with electric field gradients (11 atoms, 960 k-points): 2.8 min on 4 vCPUs (Intel Xeon).", "r²SCAN single point with electric field gradients on a coarser k-mesh as a check (11 atoms, 432 k-points): 51 s on 4 vCPUs (Intel Xeon).", "r²SCAN single point (11 atoms, 432 k-points): 6 s on 16 vCPUs (AMD EPYC).", "Together these used 16 vCPU-minutes."]}}